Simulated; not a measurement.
{"material": "amorphous SiO₂/largely crystalline HfO₂ with an oxide layer of 75% Ga and 25% Ti", "family": "dipole layers between amorphous silica and largely crystalline hafnia", "design": {"dopant": "Ga", "codopant": "Ti", "share": 25}, "added_cations_1e14_per_cm2": {"Ga": 5.44, "Ti": 1.81}, "method": "Learned potentials made this structure. NEP89 quenched the two films, and PET-MAD relaxed them, and then, with every mass set to 25 u, melted the middle of the stack at 5000 K, held it at 3200 K for 4.5 ps, cooled it to 1400 K in 9 ps and then to 100 K, and relaxed it. r²SCAN at 500 eV (PAW, Γ point, dipole correction) then relaxed it for up to 12 steps, towards 0.12 eV/Å. Atoms tagged 0 stayed where the potentials put them, and those tagged 2 moved as one body. The undoped stacks' and crystalline oxides' values were calculated beforehand in the DFT code, with the same PAW files. A threshold shift is the vacuum step of a blank, which is the same stack with a layer of HfO₂, less this stack's.", "check_against_measurements": "This method missed its check: for six elements, differences between mean shifts were 0.32 V off, where 0.25 was allowed and predicting no change gives 0.44. That supports a large change's direction, and not its size. The other quantities are unchecked. No measured shift was compared for Ga. Measured with Ti alone, in other stacks: about +0.25 V for 1 nm of its oxide (Maeng et al., Applied Physics Letters 96, 082905, 2010).", "limits": "There is no silicon channel, gate metal or fixed charge, and the layer was put at the interface by hand. The potentials have no explicit long-range electrostatics. PET-MAD's energies favour large dipoles more than r²SCAN's do, so it probably exaggerates differences between layers. The slab's free faces can set its gap. The melt's height is fixed by an assumed volume for each oxide, which the added thickness mostly repeats.", "note": "This is one small glass. Its step scatters from glass to glass by 0.6 to 1.2 V, depending on the layer, so only the mean of many is a prediction. A state's shares are as the DFT code divides it among the atoms, and another division would give other shares.", "zero_of_the_shifts": "The blank only adds HfO₂ to HfO₂, which should shift nothing, yet its vacuum step lies 0.26 ± 0.05 V from that of the stack with no layer, for an unknown cause. So the zero of these shifts is unsure by about that much, and those from the blank were mostly more negative than the measured ones.", "threshold_shift_of_all_cells_V": {"mean": 0.077, "standard_error": 0.066, "cells": 128, "mean_from_the_stack_with_no_layer": 0.342}, "r2SCAN": {"vacuum_step_hafnia_less_silica_eV": -1.689, "slab_gap_eV": 3.505, "highest_filled_state_shares": {"O": 0.95, "Si": 0.02, "Hf": 0.01, "Ga": 0.01, "Ti": 0.0}, "lowest_empty_state_shares": {"O": 0.19, "Si": 0.0, "Hf": 0.04, "Ga": 0.0, "Ti": 0.77}, "threshold_shift_V": 0.922, "largest_force_left_eV_per_angstrom": 0.276, "dopants": {"Ga": {"effective_coordination_number": 3.77, "oxygen_bond_angstrom": 1.84, "share_of_its_oxygens_on_Si": 0.55, "share_of_its_oxygens_on_Hf": 0.3}, "Ti": {"effective_coordination_number": 3.9, "oxygen_bond_angstrom": 1.829, "share_of_its_oxygens_on_Si": 0.12, "share_of_its_oxygens_on_Hf": 0.5}}, "Si_O_Si_bridges": 39, "oxygens_on_one_Si": 18, "O_O_bonds": 0}, "structure_from_the_learned_potentials": {"cell_angstrom": [10.5, 10.5, 29.0], "elements": "O Si Si O O Si Si O O Si O O O O O O Si Si O O O O O Si O O O O O Si O O Si Si Si O O O O O Si O Si O O Si O Si O O O O O O Si Si Si O Si O Si O O O O O Si Si Si O O O O O Hf O O O O O Hf O Hf O Hf O O O O Hf O O O O O Hf O Hf Hf O Hf O O Hf Hf O O O O Hf O O Hf O O Hf Hf O Hf Hf O Hf Hf O O O Hf O O O O Hf O Hf O O Hf Hf O O O O O O Ga O O O Ga O O Ti Ga Ga O O O O Ga O Ti O O O Ga", "tags": "100010010110110111110011000011111010011100101100100110011100101100100111222212212121221211222221122221211212112212211212111111212112211222111111111111111111111111111", "positions_angstrom": [[0.369, 4.444, 10.07], [0.858, 0.258, 6.654], [0.683, 7.931, 6.307], [0.767, 7.976, 7.937], [7.885, 8.703, 10.928], [5.648, 7.048, 6.561], [1.409, 3.101, 6.72], [5.153, 4.117, 14.304], [6.904, 7.275, 5.509], [2.289, 9.153, 11.854], [8.505, 4.179, 13.3], [8.52, 2.298, 8.182], [5.763, 4.551, 19.938], [2.978, 0.102, 12.404], [2.857, 6.079, 8.026], [1.92, 9.237, 10.284], [5.135, 2.808, 13.289], [3.795, 5.016, 14.146], [9.881, 8.896, 9.618], [6.054, 9.488, 9.486], [10.346, 3.455, 6.461], [1.143, 9.414, 5.773], [3.764, 2.949, 12.466], [8.071, 2.94, 12.424], [4.306, 6.373, 5.905], [8.108, 4.556, 6.96], [7.948, 8.412, 7.594], [8.141, 2.042, 5.709], [5.059, 1.409, 14.094], [7.788, 2.62, 9.6], [9.727, 6.758, 14.239], [1.781, 6.525, 10.474], [4.479, 6.862, 11.831], [8.178, 8.204, 5.973], [6.966, 10.129, 10.64], [1.36, 10.481, 8.177], [1.685, 6.778, 5.779], [1.55, 2.082, 10.733], [6.176, 10.106, 12.051], [3.624, 8.245, 12.085], [8.206, 0.493, 6.262], [6.148, 6.028, 7.709], [0.515, 5.691, 11.121], [6.993, 0.261, 7.357], [7.649, 5.155, 15.84], [4.37, 8.046, 15.116], [1.627, 2.932, 8.307], [8.802, 3.104, 6.786], [8.607, 3.104, 10.885], [5.395, 8.51, 7.29], [6.852, 3.969, 9.212], [9.76, 6.756, 11.157], [4.369, 6.493, 10.252], [9.749, 0.4, 6.777], [2.838, 5.842, 6.432], [1.609, 3.387, 9.831], [8.928, 7.62, 10.064], [6.012, 7.059, 12.31], [6.639, 9.308, 8.026], [1.596, 1.596, 6.086], [4.564, 4.638, 18.811], [2.412, 4.269, 6.147], [3.688, 5.724, 12.697], [7.301, 1.105, 10.104], [9.667, 7.594, 5.783], [8.064, 9.692, 5.268], [3.015, 5.839, 9.629], [0.899, 9.18, 9.028], [7.376, 5.182, 8.278], [8.249, 6.377, 9.165], [0.758, 5.148, 12.601], [2.982, 4.266, 9.976], [4.646, 6.539, 21.921], [4.316, 8.289, 23.732], [3.167, 10.039, 23.306], [7.124, 4.789, 23.686], [0.946, 4.894, 19.966], [9.569, 8.292, 23.729], [7.167, 10.043, 21.726], [5.221, 4.371, 17.357], [0.503, 1.29, 22.199], [10.338, 4.31, 15.617], [5.76, 4.789, 22.207], [6.302, 6.665, 18.246], [3.17, 3.039, 23.303], [1.872, 4.795, 23.682], [5.949, 9.838, 18.145], [7.173, 6.533, 21.724], [3.156, 9.67, 17.978], [7.336, 10.165, 19.612], [4.643, 3.039, 21.913], [4.642, 10.042, 21.921], [9.894, 6.543, 21.916], [1.871, 1.29, 23.672], [9.568, 4.795, 23.732], [4.734, 8.213, 18.651], [5.226, 8.073, 16.506], [8.423, 6.54, 23.309], [5.758, 1.292, 22.211], [9.566, 1.285, 23.727], [8.421, 3.04, 23.314], [7.137, 0.294, 15.415], [1.918, 3.043, 21.72], [1.877, 9.818, 16.41], [9.703, 1.388, 17.788], [7.173, 3.04, 21.728], [1.086, 1.231, 20.058], [9.894, 3.044, 21.924], [8.497, 9.214, 13.621], [1.844, 9.833, 19.6], [9.887, 10.04, 21.911], [7.127, 8.289, 23.678], [6.04, 5.874, 16.407], [1.918, 10.037, 21.719], [1.922, 6.539, 21.719], [1.658, 3.092, 19.515], [9.669, 8.206, 17.601], [4.312, 1.294, 23.732], [7.746, 6.508, 19.629], [3.17, 6.538, 23.307], [3.199, 8.256, 19.967], [7.46, 3.004, 19.648], [1.84, 6.712, 19.49], [8.399, 4.691, 20.034], [1.117, 7.432, 17.788], [9.151, 6.218, 18.008], [0.508, 4.794, 22.205], [4.405, 6.384, 15.009], [1.874, 8.292, 23.676], [2.26, 1.109, 15.921], [0.653, 8.312, 20.13], [8.421, 10.039, 23.308], [7.124, 1.294, 23.687], [1.288, 2.803, 15.447], [6.042, 8.357, 20.154], [4.314, 4.785, 23.726], [0.507, 8.293, 22.201], [5.756, 8.291, 22.207], [8.579, 1.495, 12.938], [6.163, 1.343, 20.071], [8.478, 3.113, 17.789], [8.582, 8.349, 19.404], [0.791, 2.711, 17.738], [2.933, 8.676, 15.126], [4.681, 10.43, 13.19], [9.847, 1.374, 15.767], [8.687, 1.32, 19.631], [0.082, 8.996, 15.674], [6.953, 8.51, 12.863], [8.014, 8.048, 16.338], [8.419, 10.18, 17.677], [6.979, 9.491, 16.572], [2.253, 1.96, 12.366], [9.979, 4.98, 13.893], [0.499, 10.126, 18.014], [3.742, 6.087, 18.766], [1.036, 2.23, 13.648], [2.591, 4.323, 14.928], [8.646, 0.728, 14.524], [3.49, 3.46, 19.079], [10.145, 8.388, 13.983], [6.433, 2.904, 12.332], [1.013, 8.805, 12.77], [5.345, 8.917, 14.129], [9.048, 4.688, 16.902]]}, "structure_after_r2SCAN": {"cell_angstrom": [10.5, 10.5, 29.0], "elements": "O Si Si O O Si Si O O Si O O O O O O Si Si O O O O O Si O O O O O Si O O Si Si Si O O O O O Si O Si O O Si O Si O O O O O O Si Si Si O Si O Si O O O O O Si Si Si O O O O O Hf O O O O O Hf O Hf O Hf O O O O Hf O O O O O Hf O Hf Hf O Hf O O Hf Hf O O O O Hf O O Hf O O Hf Hf O Hf Hf O Hf Hf O O O Hf O O O O Hf O Hf O O Hf Hf O O O O O O Ga O O O Ga O O Ti Ga Ga O O O O Ga O Ti O O O Ga", "tags": "100010010110110111110011000011111010011100101100100110011100101100100111222212212121221211222221122221211212112212211212111111212112211222111111111111111111111111111", "positions_angstrom": [[0.362, 4.476, 10.029], [0.858, 0.258, 6.654], [0.683, 7.931, 6.307], [0.767, 7.976, 7.937], [7.891, 8.699, 10.882], [5.648, 7.048, 6.561], [1.409, 3.101, 6.72], [5.383, 4.082, 14.201], [6.904, 7.275, 5.509], [2.317, 9.183, 11.876], [8.762, 4.115, 13.365], [8.52, 2.298, 8.182], [6.181, 4.794, 20.064], [3.041, 0.116, 12.416], [2.857, 6.079, 8.026], [1.895, 9.264, 10.315], [5.315, 2.751, 13.252], [4.156, 5.116, 14.342], [9.884, 8.893, 9.607], [6.04, 9.514, 9.48], [10.346, 3.455, 6.461], [1.143, 9.414, 5.773], [4.062, 2.811, 12.251], [8.318, 2.901, 12.441], [4.306, 6.373, 5.905], [8.108, 4.556, 6.96], [7.948, 8.412, 7.594], [8.141, 2.042, 5.709], [5.13, 1.398, 14.137], [7.81, 2.627, 9.61], [10.135, 6.753, 14.449], [1.774, 6.557, 10.437], [4.494, 6.866, 11.882], [8.178, 8.204, 5.973], [6.982, 10.128, 10.624], [1.36, 10.481, 8.177], [1.685, 6.778, 5.779], [1.537, 2.144, 10.8], [6.245, 10.107, 12.059], [3.643, 8.256, 12.073], [8.206, 0.493, 6.262], [6.148, 6.028, 7.709], [0.528, 5.709, 11.097], [6.993, 0.261, 7.357], [8.042, 5.262, 15.905], [4.634, 8.101, 15.249], [1.627, 2.932, 8.307], [8.802, 3.104, 6.786], [8.705, 3.089, 10.864], [5.395, 8.51, 7.29], [6.852, 3.969, 9.212], [9.761, 6.751, 11.155], [4.358, 6.439, 10.319], [9.749, 0.4, 6.777], [2.838, 5.842, 6.432], [1.591, 3.402, 9.831], [8.938, 7.613, 10.052], [6.047, 7.059, 12.269], [6.639, 9.308, 8.026], [1.596, 1.596, 6.086], [5.004, 4.915, 18.895], [2.412, 4.269, 6.147], [3.798, 5.817, 12.927], [7.338, 1.112, 10.12], [9.667, 7.594, 5.783], [8.064, 9.692, 5.268], [3.012, 5.844, 9.632], [0.899, 9.18, 9.028], [7.376, 5.182, 8.278], [8.262, 6.368, 9.153], [0.856, 5.15, 12.55], [2.964, 4.273, 9.986], [5.078, 6.761, 22.083], [4.748, 8.511, 23.894], [3.599, 10.261, 23.468], [7.557, 5.011, 23.848], [1.391, 5.102, 20.12], [10.001, 8.514, 23.892], [7.599, 10.265, 21.889], [5.709, 4.763, 17.457], [0.936, 1.512, 22.362], [10.679, 4.369, 15.691], [6.192, 5.011, 22.37], [6.674, 6.964, 18.471], [3.602, 3.261, 23.466], [2.304, 5.017, 23.844], [6.301, 10.072, 18.272], [7.605, 6.755, 21.887], [3.471, 9.827, 18.103], [7.698, 10.36, 19.748], [5.075, 3.261, 22.075], [5.074, 10.264, 22.084], [10.326, 6.765, 22.079], [2.303, 1.512, 23.834], [10.0, 5.017, 23.895], [5.094, 8.441, 18.804], [5.504, 8.325, 16.616], [8.855, 6.762, 23.472], [6.19, 1.514, 22.373], [9.998, 1.507, 23.89], [8.854, 3.262, 23.477], [7.5, 0.44, 15.437], [2.35, 3.265, 21.882], [2.126, 9.811, 16.555], [10.137, 1.56, 17.99], [7.606, 3.262, 21.89], [1.495, 1.458, 20.197], [10.326, 3.266, 22.086], [8.552, 8.919, 13.632], [2.217, 10.048, 19.744], [10.32, 10.262, 22.073], [7.559, 8.511, 23.84], [6.63, 6.297, 16.563], [2.35, 10.259, 21.881], [2.354, 6.761, 21.882], [2.121, 3.318, 19.655], [9.97, 8.353, 17.696], [4.744, 1.516, 23.894], [8.14, 6.696, 19.803], [3.602, 6.76, 23.47], [3.584, 8.481, 20.138], [7.876, 3.214, 19.804], [2.231, 6.935, 19.647], [8.82, 4.891, 20.207], [1.444, 7.648, 17.94], [9.46, 6.375, 18.094], [0.941, 5.016, 22.367], [4.896, 6.445, 15.167], [2.307, 8.514, 23.839], [2.448, 1.098, 16.024], [1.062, 8.521, 20.306], [8.853, 10.261, 23.47], [7.556, 1.516, 23.849], [1.669, 2.914, 15.587], [6.41, 8.65, 20.318], [4.746, 5.007, 23.889], [0.94, 8.515, 22.364], [6.188, 8.513, 22.37], [8.951, 1.493, 12.99], [6.573, 1.556, 20.231], [8.882, 3.297, 17.966], [8.971, 8.534, 19.536], [1.219, 2.893, 17.904], [3.139, 8.576, 15.324], [4.757, 10.438, 13.185], [10.165, 1.646, 15.967], [9.085, 1.493, 19.773], [0.246, 9.127, 15.815], [7.014, 8.469, 12.82], [8.159, 8.121, 16.513], [8.758, 10.356, 17.759], [7.301, 9.723, 16.696], [2.434, 2.024, 12.342], [10.215, 4.985, 13.958], [0.813, 10.271, 18.19], [4.132, 6.338, 18.934], [1.414, 2.425, 13.766], [2.993, 4.434, 15.198], [8.96, 1.191, 14.722], [3.929, 3.718, 19.139], [10.242, 8.423, 14.101], [6.7, 2.746, 12.426], [1.077, 8.858, 12.852], [5.457, 8.942, 14.129], [9.426, 4.812, 16.988]]}, "run_times": ["melt and quench of 2 cells with the learned potential PET-MAD, 64 runs (165 atoms): 2,139 to 5,651 s each on 4 vCPUs (AMD EPYC, Intel Xeon).", "r²SCAN relaxation, 128 runs (165 atoms): 107 to 778 s each on 16 vCPUs (AMD EPYC, Intel Xeon).", "HSE06 single point, 4 runs (165 atoms): 545 to 797 s each on 16 vCPUs (AMD EPYC)."]}